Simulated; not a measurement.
{"formula": "LiCaBr3", "space_group": "P2_1/m", "property": "Bader charges", "method": {"name": "r²SCAN+rVV10, with Bader's analysis of the density", "program": "our DFT code", "known_error": "In our tests on over 100 crystals, our DFT code's and VASP's mean charges of an element differed by 0.01 e in the median, and by about 0.3 e at most, in perchlorates, where our DFT code's match a calculation with all the electrons."}, "notes": ["Sites are numbered by element in the order of the structure's list, and are given only where an element's atoms differ by 0.05 e or more.", "A Bader charge is not an oxidation state: in a salt it's usually smaller, and in an alloy it also counts how the atoms share the space.", "Our own script averages the atoms' charges, and gives any maximum of the density on a bond between two like atoms of a non-metal or metalloid to those atoms.", "The remaining notes are on the crystal's structure and ground state.", "The gap of a halide in r²SCAN+rVV10 is typically 25 to 35% too narrow, by our tests."], "caution": "The crystal's structure or ground state is in some doubt; see the notes after the results.", "values": {"mean_charges_e": {"Li": 0.9, "Ca": 1.57, "Br": -0.82}, "charges_of_unlike_sites_e": {"Br1": -0.86, "Br2": -0.82, "Br3": -0.78}, "mean_basin_volumes_Å3": {"Li": 3.9, "Ca": 13.7, "Br": 42.0}}, "structure": {"cell": {"a": 6.818, "b": 4.261, "c": 9.981, "beta": 93.91}, "sites": [["Li", "2e", 0.147, 0.25, 0.4194], ["Ca", "2e", 0.3876, 0.25, 0.8286], ["Br", "2e", 0.025, 0.25, 0.6601], ["Br", "2e", 0.4849, 0.25, 0.3382], ["Br", "2e", 0.7463, 0.25, 0.0023]], "relaxed_in": "r²SCAN+rVV10", "starting_structure": "a calculated one from the Alexandria database"}, "ground_state": {"method": "r²SCAN+rVV10", "program": "our DFT code", "energy_above_hull_meV_per_atom": 15, "magnetic_order": "none"}, "notes_on_the_results": {"notes": ["The remaining notes are on the crystal's structure and ground state.", "Learned potentials relaxed some other structures of this formula and put them higher, and DFT didn't calculate them, so one may still be lower."]}, "run_times": {"this_property": ["Our DFT code, r²SCAN+rVV10 single point with Bader charges (10 atoms, 144 k-points): 11 s on 16 vCPUs (Intel Xeon)."]}}